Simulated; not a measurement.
{"formula": "C8H11N3O6S", "space_group": "P-1", "property": "refractive index and optical absorption", "method": {"name": "r²SCAN+rVV10 by independent particles, moved to HSE06's gap, without excitons, local fields, phonons or spin–orbit coupling", "program": "dft", "known_error": "In our tests on three crystals of molecules or rare-gas atoms the refractive index was 6 to 9% too high, partly because their relaxed cells are denser than the measured ones."}, "notes": ["Local fields, which are strong in a molecule or a molecular ion, would lower the index most along its bonds, and can halve the birefringence, though they hardly changed a carbonate's.", "The onsets rest on HSE06's gap, which is too narrow in such crystals, and leave out excitons, which lower a real edge and so take back much of that error, or reverse it. In our two tests, that gap lay 0.3 and 0.4 eV above the measured edge of absorption.", "The remaining notes are on the crystal's structure and ground state.", "In a crystal of molecules, the gap in r²SCAN+rVV10 was typically 35 to 45% narrower than by G₀W₀ in our tests."], "structure": {"cell": {"a": 7.324, "b": 8.744, "c": 10.075, "alpha": 84.84, "beta": 74.42, "gamma": 62.41}, "sites": [["C", "2i", 0.0237, 0.2705, 0.003], ["C", "2i", 0.189, 0.7042, 0.6016], ["C", "2i", 0.2085, 0.5399, 0.5849], ["C", "2i", 0.2267, 0.7956, 0.4875], ["C", "2i", 0.2626, 0.4685, 0.4518], ["C", "2i", 0.2851, 0.2948, 0.4359], ["C", "2i", 0.2827, 0.724, 0.3552], ["C", "2i", 0.2987, 0.5631, 0.3374], ["H", "2i", 0.0419, 0.1129, 0.8571], ["H", "2i", 0.0563, 0.4011, 0.1441], ["H", "2i", 0.1449, 0.7594, 0.7041], ["H", "2i", 0.2004, 0.3383, 0.6646], ["H", "2i", 0.2158, 0.9217, 0.5011], ["H", "2i", 0.2652, 0.5586, 0.8836], ["H", "2i", 0.2821, 0.1135, 0.8561], ["H", "2i", 0.2737, 0.694, 0.9936], ["H", "2i", 0.2901, 0.2821, 0.0173], ["H", "2i", 0.3419, 0.5077, 0.235], ["H", "2i", 0.3565, 0.1222, 0.2982], ["O", "2i", 0.113, 0.969, 0.195], ["O", "2i", 0.1749, 0.4527, 0.6982], ["O", "2i", 0.2578, 0.2074, 0.5351], ["O", "2i", 0.3364, 0.2424, 0.3064], ["O", "2i", 0.4486, 0.7189, 0.0929], ["O", "2i", 0.4422, 0.9276, 0.2405], ["N", "2i", 0.1222, 0.1608, 0.8947], ["N", "2i", 0.1326, 0.3204, 0.0596], ["N", "2i", 0.187, 0.668, 0.9437], ["S", "2i", 0.3228, 0.8441, 0.2103]], "relaxed_in": "r²SCAN+rVV10", "starting_structure": "a measured one from the Crystallography Open Database"}, "values": {"refractive_index_at_long_wavelengths": 1.7, "electronic_permittivity": 2.9, "refractive_index_at_589_nm": 1.74, "refractive_index_at_589_nm_by_polarisation": {"at 28° from a": 1.56, "nearly perpendicular to the ab plane": 1.81, "along b": 1.84}, "birefringence_at_long_wavelengths": 0.241, "birefringence_at_589_nm": 0.277, "abbe_number": 25, "onset_of_direct_absorption_at_1_per_μm_eV": 4.21, "onset_above_band_gap_eV": 0.0, "onset_of_direct_absorption_at_10_per_μm_eV": 4.24, "direct_absorption_at_589_nm_per_μm": 0, "efficiency_of_an_ideal_solar_cell_0.5_μm_thick_by_direct_absorption_percent": 0.0}, "ground_state": {"method": "r²SCAN+rVV10", "program": "dft", "energy_above_hull_meV_per_atom": 138, "magnetic_order": "none"}, "notes_on_the_results": {"notes": ["Every transition is moved up by 0.83 eV, which makes the least direct gap 4.21 eV, as in HSE06. That is also its band gap.", "The transition across r²SCAN+rVV10's least direct gap, at Γ, is weak: its Kane energy 2|p|²/m is 0.62 eV, as a mean over polarisations. The first transition at that point whose mean Kane energy is 1 eV or more lies 1.14 eV higher. But absorption is strong just above that gap, so the transition across the least direct gap doesn't describe the edge.", "Some polarisation reaches 1 per μm at 4.21 eV, and at 4.98 eV all of them do, a spread of 0.76 eV. The first polarisation lies at 43° from c and the last at 33° from a, 58° apart.", "Up to 11 eV, the mean ε₂, smoothed by 0.1 eV, has 6 peaks, of which the lowest in energy and the most prominent are 1.1 at 4.4 eV, 3.8 at 5.6 eV, 1.4 at 6.7 eV and 2.3 at 7.5 eV.", "The remaining notes are on the crystal's structure and ground state.", "Its volume ends 5% smaller than in the measured structure from which it began. The calculation leaves out thermal and zero-point expansion."]}, "run_times": {"this_property": ["HSE06 single point with band energies (58 atoms, 12 k-points, bands at 6 k-points): 26 s on 16 vCPUs (AMD EPYC).", "r²SCAN+rVV10 single point with independent-particle optics (58 atoms, 32 k-points, 16-point k-mesh for the optics, 236 bands, k·p interpolation between the k-points): 41 s on 16 vCPUs (AMD EPYC).", "r²SCAN+rVV10 single point with independent-particle optics (58 atoms, 32 k-points, 1 k-point for the optics, 80 empty bands): 48 s on 16 vCPUs (Intel Xeon).", "Together these used 31 vCPU-minutes."]}}